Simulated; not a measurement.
{"formula": "Pb4Cu(SO4)2(OH)6", "space_group": "P-1", "property": "band gap and magnetic moments under pressure", "method": {"name": "r²SCAN, from cells of slightly less and more volume with the shape and atoms relaxed, at 0 K", "program": "dft", "known_error": "In our tests of r²SCAN on nine mostly stiff crystals without moments, the gap's dE/d ln V was on average 1.0 eV from the measured one and its dE/dP 7 meV per GPa, though a soft crystal's error per GPa can be many times that, and those tests say nothing of a magnet's slopes."}, "notes": ["The slopes leave out spin–orbit coupling, which can change them.", "The remaining notes are on the crystal's structure and ground state.", "r²SCAN can choose the wrong magnetic order, or give one to a crystal that really has none."], "caution": "Some of these results are doubtful; see the notes after them.", "values": {"gap_slope_with_pressure_meV_per_GPa": 12.8, "gap_slope_with_log_volume_eV": -0.56, "least_direct_gap_slope_with_log_volume_eV": 0.39, "log_moment_slope_with_log_volume": null, "hydrostatic_bulk_modulus_GPa": 43.4}, "structure": {"cell": {"a": 5.816, "b": 7.984, "c": 7.993, "alpha": 112.09, "beta": 97.54, "gamma": 100.16}, "sites": [["Pb", "2i", 0.3699, 0.2549, 0.4885], ["Pb", "2i", 0.4424, 0.7288, 0.9538], ["Cu", "1a", 0, 0, 0], ["H", "2i", 0.157, 0.3432, 0.1953], ["H", "2i", 0.1809, 0.5898, 0.551], ["H", "2i", 0.2178, 0.919, 0.7504], ["S", "2i", 0.0606, 0.7366, 0.2779], ["O", "2i", 0.0836, 0.8085, 0.483], ["O", "2i", 0.1692, 0.5757, 0.2165], ["O", "2i", 0.1906, 0.8847, 0.2301], ["O", "2i", 0.1968, 0.317, 0.8104], ["O", "2i", 0.2102, 0.2312, 0.1861], ["O", "2i", 0.2751, 0.9565, 0.8821], ["O", "2i", 0.3227, 0.564, 0.6041]], "relaxed_in": "r²SCAN", "starting_structure": "a measured one from the Crystallography Open Database"}, "ground_state": {"method": "r²SCAN", "program": "dft", "energy_above_hull_meV_per_atom": 0, "band_gap_eV": 2.06, "band_gap_with_spin_orbit_eV": 2.04, "magnetic_order": "ferromagnetic", "kind_of_order_is_decided_in_this_method": false}, "notes_on_the_results": {"notes": ["With 2% less and more volume (steps of 0.02 in ln V), and the shape and atoms relaxed, in the same magnetic order, the pressure changes by +0.92 and −0.82 GPa, which is a bulk modulus of 43.4 GPa. Each 1% of volume changes a by 0.52%, b by 0.31% and c by 0.16%, and the angles too.", "The r²SCAN gap changes by +10 meV when squeezed and by −12 meV when stretched, so dE/d ln V is −0.56 eV and dE/dP is 12.8 meV per GPa.", "The least direct gap changes by −7 meV when squeezed and by +9 meV when stretched, so its dE/d ln V is 0.39 eV and its dE/dP is −8.9 meV per GPa.", "The moments are too weak for a slope, at 0.042 μB per atom. From the squeezed cell to the stretched one, the integral of the spin density's size is 0.042, 0.042 and 0.042 μB per atom.", "A slope of under 1 eV in the volume is within the method's error, so even its sign is unsure.", "The remaining notes are on the crystal's structure and ground state.", "The magnetic order is undecided, since the lowest states are too close to rank with confidence.", "Without a U, the gap in r²SCAN of a compound with moments on an open d shell can be several times too narrow."]}, "run_times": {"this_property": ["r²SCAN relaxation in a fixed cell, 9 runs (27 atoms, 140 k-points, spin-polarised): from 39 s (1 step) to 2.6 min (8 steps) on 16 vCPUs (AMD EPYC), summing to 17 min.", "r²SCAN single point with band energies, 3 runs (27 atoms, 140 k-points, bands at 74 k-points, spin-polarised): 41 to 44 s each on 16 vCPUs (AMD EPYC), summing to 2.1 min.", "Together these used 5.1 vCPU-hours."]}}